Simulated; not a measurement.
{"fragment": "H2", "formula": "H2", "covered_by": "acac*, 2 in the cell, or 1.3 a nm²", "abbreviations": {"acac": "acetylacetonate, C5H7O2"}, "face": "Rh(111)", "about": "Part of a network of reactions for the thermal atomic layer deposition of Rh on itself. The slab was cut from the crystal at rev-vdW-DF2's lattice (a = 3.811 Å), and is 6.6 Å thick, with its lowest 50% of atoms held. In rev-vdW-DF2's tests of this slab with Cl, CO and an adatom, a finer k-mesh than the energies' moved an energy of adsorption by up to 0.01 eV (0.6%), a wider cell (where the site was the same) by 0.04 eV (2.1%), and more held layers by 0.06 eV (3.0%), where the percentages are of those energies' mean size. The clean slab has no moment in rev-vdW-DF2, but r²SCAN+rVV10 has a magnetic state that is 3 meV an atom lower, which isn't used.", "method": "Plane-wave PAW DFT in our DFT code. rev-vdW-DF2 made the structures and vibrations, from starts that learned potentials proposed, and r²SCAN+rVV10, optB88-vdW and RPBE are single points on those structures. optB88-vdW is close kin to rev-vdW-DF2, so their agreement shows little. RPBE has no dispersion, so it binds large fragments too weakly, to the slab and to each other. A star marks what is adsorbed. Energies are electronic, with no zero-point energy unless they say so. PET-MAD ran with D3 dispersion. The slab is Rh100, with its lowest 50 atoms held, in a cell of 1.57 nm² by 25 Å, with a dipole correction. Its k-mesh is 2×2 shifted for structures and 3×3 for energies, which are extrapolated from a Gaussian smearing of 0.2 eV. Each energy had a search for lower electronic states. rev-vdW-DF2's also tested for a magnet, and the other methods have spin only where it found one. In a bond or a structure the slab's atoms are marked (s) and the layer's (l), and z is from the slab's highest atom under the layer alone. Atoms count as bonded within 1.22 times the sum of their covalent radii plus 0.1 Å, and hollows of different stacking aren't told apart. Wavenumbers are with the slab held still, so by the reduced mass the stretch of a bond to one of its atoms is too low, by up to about half where that atom is much the lighter. The layer is held still too, so the stretch of a heavy atom's bond to one of its light atoms can be several times too low. The layer's copies are spectators, and whatever the equation names is added to them. Every structure has that same count, which stay whole on the slab but are arranged anew, and its energy is taken against the layer alone, as its own search arranged it, which needn't be the lowest way. What is added can squeeze the spectators into the rest of a small cell, which can cost more than on a wide face at this coverage. Only a metal atom that is added, bare or in a complex, may bond to spectators, and not if one of its ligands is their like. Any other bond to one counts as another species, and so as another step. Whether such a layer would form, or last at a process's temperature, isn't tested here.", "the_layer_alone_in_rev-vdW-DF2": {"copies_by_their_bonds": {"C to 1 Rh (×3); O to 1 Rh; O to 2 Rh": 2}}, "known_errors": ["Against 9 binding energies of H, O and small molecules on Ru, Rh and Ir, derived from measurements, the mean absolute error was 0.33 eV (29% of the mean size) in rev-vdW-DF2, 0.49 (43%) in r²SCAN+rVV10, 0.33 (29%) in optB88-vdW and 0.29 (25%) in RPBE. In rev-vdW-DF2, all of them were too strong. RPBE's error is mostly that of NH₃ and two alkanes, which it binds too weakly or not at all. In rev-vdW-DF2, 7 differences between them of over 0.2 eV (0.61 on average) were 25% off, and 100% had the right sign. So rev-vdW-DF2 missed our pass mark (0.2 eV and 25%, with differences under 50% off and 85% right in sign). Trends between faces are barely tested. No measured case had a halogen, a precursor or a large ligand, or was on Mo or a compound.", "That check is of clean faces. Among spectators only two values were checked, water's binding among O on Ru and CO's barrier to burning among O on Rh (with 0.44 of a layer, against the measured 0.5), and the mean absolute error was 0.18 eV (20% of the mean size) in rev-vdW-DF2, 0.33 (37%) in r²SCAN+rVV10, 0.18 (21%) in optB88-vdW and 0.27 (30%) in RPBE. These are too few for a pass.", "A lower arrangement may exist. A fragment that is no step's reactant has seldom had such a start.", "Of 161 random states and tops on covered faces, a search twice as long from another seed found one lower by over 0.1 eV for 29 (18%), by 1.12 eV at most, and only a higher one for 25. It found one for 1 of the 2 that had none.", "In 14 random cases with no spin in the narrower cells, VASP's r²SCAN+rVV10 gave the saddles' heights over their two ends within 0.008 eV of this program's on average (1.0% of their mean size), and 0.04 eV at worst."], "search": "The learned potential PET-MAD relaxed 56 starts, and then 32 changes to the lowest. The starts brought the free molecule down onto the layer or into a hole in it, or took its poses from the clean face, so a lower form may lie behind a barrier. Some were set aside, as it broke up (17 starts). Another learned potential relaxed the lowest again. DFT relaxed 5 of the proposed structures.", "reaction": "H2(g) → H2*", "its_energy_eV": {"covered": {"rev-vdW-DF2": -0.46, "r²SCAN+rVV10": -0.64, "optB88-vdW": -0.38, "RPBE": -0.17, "range": "0.47 eV, 114% of their mean size (0.26 eV without RPBE)", "signs": "agree"}, "clean": {"rev-vdW-DF2": -0.47, "r²SCAN+rVV10": -0.65, "optB88-vdW": -0.39, "RPBE": -0.22}}, "rise_from_the_clean_face_eV": {"rev-vdW-DF2": 0.01, "r²SCAN+rVV10": 0.01, "optB88-vdW": 0.01, "RPBE": 0.05, "range": "0.04 eV, of values near zero (0.00 eV without RPBE)", "signs": "too near zero to tell"}, "entrance": "PET-MAD pressed the molecule through the layer onto the slab and lifted it off in several ways, and DFT relaxed only the highest point of the lowest one or two, with the height of its centre held and springs that keep its bonds from stretching far, which can raise it. A point whose layer then moved by over 0.8 Å is passed over, so the easiest way in may be lower. It lay 5.5 Å from the slab, and at -0.03 eV against the free molecule in rev-vdW-DF2. So no clear barrier over the gas was seen, but the potential may hide one further in.", "in_rev-vdW-DF2": {"bonded": "H to 1 Rh (×2)", "bonded_on_the_clean_face": "H to 1 Rh (×2)", "bonds_to_the_slab_Å": {"H1–Rh(s)": [1.68], "H2–Rh(s)": [1.68]}, "own_bonds_Å": {"H1–H2": 0.93}, "bader_charge_e": 0.02, "bader_charges_e": {"H1": 0.01, "H2": 0.01}, "work_function_eV": {"the_layer_alone": 4.63, "with_it": 4.56}, "wavenumbers_cm-1": "151 265 349 804 1766 2289", "to_the_nearest_spectators_Å": ["H2–O(l) 2.86", "H2–H(l) 3.59"], "structure_Å": "H1 0.00 0.00 1.54; H2 0.92 -0.17 1.55; Rh(s) 0.48 -0.10 -0.07; O(l) 1.58 2.58 1.88; H(l) 3.04 -2.73 2.93"}, "notes": ["Some of the clean face's values are from a cell of another width."], "doubts": ["Some of these results are doubtful; see the notes after them."], "notes_on_the_results": {"doubts": ["On PET-MAD 17 of 56 starts of H2* broke up, so it may split where it reaches the slab, as most of those starts put it in a ready hole in the layer. Its state is only the lowest that stayed whole.", "On PET-MAD 30 of 40 starts of H2* on the clean face broke up, so it may split as it lands. Its state is only the lowest that stayed whole."]}, "run_times": ["a search for a fragment's layers with the learned potential PET-MAD (226 atoms): 5,466 s on 16 vCPUs (AMD EPYC).", "anneals by molecular dynamics, and relaxations with a learned potential, and not DFT (128 atoms): 128 s on one shared H100.", "relaxations with a learned potential, and not DFT, 2 runs (128 to 130 atoms): 2 s each on one shared H100.", "rev-vdW-DF2 relaxation of a slab in our DFT code, 10 runs (128 to 130 atoms): 183 to 543 s each on 16 vCPUs (AMD EPYC).", "rev-vdW-DF2 single point on a slab in our DFT code, with a search for lower electronic states, 5 runs (128 to 130 atoms): 55 to 1,418 s each on 16 vCPUs (AMD EPYC).", "a search for a fragment's poses with the learned potential PET-MAD (102 atoms): 311 s on 16 vCPUs (AMD EPYC).", "a search for a fragment's poses among spectators with the learned potential PET-MAD (130 atoms): 1,231 s on 16 vCPUs (AMD EPYC).", "r²SCAN+rVV10 single point on a slab in our DFT code, with a search for lower electronic states, 3 runs (128 to 130 atoms): 434 to 609 s each on 16 vCPUs (AMD EPYC, Intel Xeon).", "optB88-vdW single point on a slab in our DFT code, with a search for lower electronic states, 3 runs (128 to 130 atoms): 114 to 193 s each on 16 vCPUs (AMD EPYC, Intel Xeon).", "RPBE single point on a slab in our DFT code, with a search for lower electronic states, 3 runs (128 to 130 atoms): 96 to 99 s each on 16 vCPUs (AMD EPYC).", "rev-vdW-DF2 force constants of an adsorbate by finite differences in our DFT code (130 atoms): 355 s on 16 vCPUs (AMD EPYC).", "rev-vdW-DF2 relaxation with a molecule's height held in our DFT code, with the learned potential PET-MAD choosing the steps, 2 runs (130 atoms): 165 to 166 s each on 16 vCPUs (AMD EPYC)."]}